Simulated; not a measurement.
{"material": "Cu₅Sn₄ with Pb on 6 of 12 Sn sites", "family": "alloyed compounds of solder joints and wire bonds", "design": {"compound": "Cu5Sn4", "pad_additive": "none", "pad_percent": 10, "solder_additive": "Pb", "solder_percent": 50}, "formula": "Cu5Sn2Pb2", "started_from": "a structure of the plain compound from a list of calculated crystals, which a learned potential may have relaxed", "space_group_of_that_start": "C2", "method": "r²SCAN, at 0 K, with the cell and atoms relaxed and without spin–orbit coupling", "check_against_measurements": {"summary": "For plain compounds the change of volume passed its check against diffraction, where differences between two missed by 1.6 percentage points (root mean square, 106 crystals), or 2.1 for those of Fe and Co (19). So did an additive's effect on it in alloys without Fe or Co, missing by 0.8 in 10 series. The heat was compared with calorimetry on 52 crystals, and on 11 additions, whose effects it missed by 3.7 kJ for each mole of atoms, against a bar of 2.5, and the energy above rivals is unchecked.", "properties": {"change of volume": {"bar": "missed, with an error in an additive's effect of 1.01 percentage points in alloys with Fe or Co, the only ones that missed, against a bar of 1 and 1.7 for predicting no change", "least_change_taken_as_resolved": "2.2 percentage points"}, "heat of reaction": {"bar": "missed, with an error in a change of 11 kJ for each mole of atoms, against a bar of 8 and 27 for predicting no change", "least_change_taken_as_resolved": "11.1 kJ/mol of atoms"}}}, "warnings": "The compound is in the lowest of the ordered structures that were tried, which isn't always the one that is known, and it may form only when hot or under pressure. Most measured compounds of Cu, Ni, Fe and Co give out more heat than is calculated, so a positive heat needn't mean that one doesn't form. The rivals are the elements and a list of binary compounds, calculated in the same way, with no solid solutions or ternary compounds. Phonons aren't tested.", "volume_change_on_forming_from_the_solid_elements_percent": -5.11, "heat_of_formation_kJ_per_mole_of_atoms": 4.89, "energy_above_its_rivals_kJ_per_mole_of_atoms": 7.11, "rivals_lowest_mixture_by_shares_of_the_atoms": {"Cu": 0.333, "Pb": 0.222, "CuSn": 0.444}, "largest_move_of_an_atom_on_relaxing_angstrom": 0.17, "largest_strain_of_the_cells_shape_percent": 1.0, "passes_the_test_of_stability": false, "test_of_stability": "On relaxing, no atom moves by over 0.6 Å and the cell's shape strains by at most 12%. The crystal also lies at most 5 kJ for each mole of atoms above its rivals, or, if the compound without additives already lies above its own rivals, at most 5 kJ more than that.", "volume_cubic_angstrom_per_atom": 18.413, "density_g_per_cm3": 9.715, "structure_before_relaxing": {"cell_angstrom": [[6.453, -3.7192, 0.0], [6.453, 3.7192, 0.0], [-0.0987, 0.0, 10.325]], "symbols": ["Cu", "Cu", "Cu", "Cu", "Cu", "Cu", "Cu", "Cu", "Cu", "Cu", "Cu", "Cu", "Cu", "Cu", "Cu", "Pb", "Pb", "Pb", "Pb", "Sn", "Sn", "Sn", "Sn", "Sn", "Sn", "Pb", "Pb"], "fractional_positions": [[0.32092, 0.67908, 0.0], [0.97927, 0.00331, 0.37663], [0.99669, 0.02073, 0.62337], [0.99636, 0.98901, 0.12533], [0.01099, 0.00364, 0.87467], [0.97402, 0.68583, 0.25008], [0.31417, 0.02598, 0.74992], [0.66215, 0.68824, 0.37706], [0.31176, 0.33785, 0.62294], [0.64706, 0.68646, 0.12528], [0.31354, 0.35294, 0.87472], [0.29863, 0.38073, 0.12536], [0.61927, 0.70137, 0.87464], [0.29411, 0.36816, 0.37626], [0.63184, 0.70589, 0.62374], [0.67828, 0.32172, 0.0], [0.65138, 0.34862, 0.5], [0.62235, 0.05179, 0.24968], [0.94821, 0.37765, 0.75032], [0.31383, 0.04447, 0.01943], [0.95553, 0.68617, 0.98057], [0.31209, 0.02528, 0.48002], [0.97472, 0.68791, 0.51998], [0.34171, 0.67776, 0.26952], [0.32224, 0.65829, 0.73048], [0.96978, 0.32859, 0.24983], [0.67141, 0.03022, 0.75017]]}, "structure_after_relaxing": {"cell_angstrom": [[6.4201, -3.7621, 0.0029], [6.4201, 3.7621, 0.0029], [-0.0935, 0.0, 10.2917]], "symbols": ["Cu", "Cu", "Cu", "Cu", "Cu", "Cu", "Cu", "Cu", "Cu", "Cu", "Cu", "Cu", "Cu", "Cu", "Cu", "Pb", "Pb", "Pb", "Pb", "Sn", "Sn", "Sn", "Sn", "Sn", "Sn", "Pb", "Pb"], "fractional_positions": [[0.32407, 0.67593, 0.0], [1.00235, -0.01985, 0.37799], [1.01985, -0.00235, 0.62201], [1.01875, 0.96676, 0.12487], [0.03324, -0.01875, 0.87513], [0.97389, 0.68709, 0.25164], [0.31291, 0.02611, 0.74836], [0.65238, 0.7011, 0.37645], [0.2989, 0.34762, 0.62355], [0.63786, 0.69765, 0.12433], [0.30235, 0.36214, 0.87567], [0.28335, 0.39108, 0.12332], [0.60892, 0.71665, 0.87668], [0.28196, 0.37963, 0.3783], [0.62037, 0.71804, 0.6217], [0.68298, 0.31702, 0.0], [0.65174, 0.34826, 0.5], [0.61942, 0.05677, 0.24952], [0.94323, 0.38058, 0.75048], [0.31245, 0.04716, 0.01456], [0.95284, 0.68755, 0.98544], [0.31201, 0.03096, 0.48261], [0.96904, 0.68799, 0.51739], [0.34504, 0.67215, 0.26578], [0.32785, 0.65496, 0.73422], [0.96949, 0.32492, 0.2509], [0.67508, 0.03051, 0.7491]]}, "additives_sites": "One ordered arrangement, the lowest that the learned potential PET-MAD found on relaxing candidates. It also gave the starting volume.", "unused_percentage": "Where the design's additive is \"none\", nothing is added, and the percentage beside it has no effect.", "run_times": ["search of arrangements with the learned potential PET-MAD (27 atoms): 71 s on 16 vCPUs (Intel Xeon).", "r²SCAN relaxation of the cell, 2 runs (27 atoms): 552 to 960 s each on 16 vCPUs (AMD EPYC, Intel Xeon).", "r²SCAN bands in the DFT code (27 atoms): 203 s on 16 vCPUs (Intel Xeon)."]}